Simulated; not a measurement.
{"formula": "Li6MgH8", "space_group": "Fm-3m", "property": "refractive index and optical absorption", "method": {"name": "r²SCAN by independent particles, moved to HSE06's gap, without excitons, local fields, phonons or spin–orbit coupling", "program": "dft", "known_error": "In our tests on 54 crystals with direct gaps over 1.2 eV, it missed the refractive index measured below the gap by 3% on average, while Abbe numbers were about a quarter too high, and absorption near the edge was often only half the measured."}, "notes": ["The remaining notes are on the crystal's structure and ground state.", "The gap in r²SCAN is typically 20 to 30% too narrow, by our tests."], "structure": {"cell": {"a": 8.149}, "sites": [["Li", "24d", 0, 0.25, 0.25], ["Mg", "4a", 0, 0, 0], ["H", "8c", 0.25, 0.25, 0.25], ["H", "24e", 0.2357, 0, 0]], "relaxed_in": "r²SCAN", "starting_structure": "a calculated one, made by putting other elements into a structure from the Materials Project or the Crystallography Open Database and relaxing it with the learned potential PET-OMat"}, "values": {"refractive_index_at_long_wavelengths": 1.83, "electronic_permittivity": 3.35, "refractive_index_at_589_nm": 1.89, "abbe_number": 20, "onset_of_direct_absorption_at_1_per_μm_eV": 4.73, "onset_above_band_gap_eV": 0.0, "onset_of_direct_absorption_at_10_per_μm_eV": 4.83, "direct_absorption_at_589_nm_per_μm": 0, "efficiency_of_an_ideal_solar_cell_0.5_μm_thick_by_direct_absorption_percent": 0.0}, "ground_state": {"method": "r²SCAN", "program": "dft", "energy_above_hull_meV_per_atom": 20, "magnetic_order": "none"}, "notes_on_the_results": {"notes": ["Every transition is moved up by 0.41 eV, which makes the least direct gap 4.73 eV, as in HSE06. That is also its band gap.", "The transition across r²SCAN's least direct gap, at Γ, is allowed: its Kane energy 2|p|²/m is 6.96 eV, as a mean over polarisations. Several states lie at each end, and the Kane energy is summed over those at one end.", "Up to 12 eV, the mean ε₂, smoothed by 0.1 eV, has peaks of 5.4 at 6.9 eV and 7.1 at 8.0 eV.", "The onsets share the error of HSE06's gap. In our tests on crystals other than halides to which it gave 4 to 6 eV, HSE06 missed 14 measured band gaps by 0.4 eV on average, nearly always too narrow, and 28 edges of absorption by as much, either way."]}, "run_times": {"this_property": ["HSE06 single point with band energies (15 atoms, 4×4×4 k-mesh, bands at 1 k-point): 5 s on 16 vCPUs (Intel Xeon).", "r²SCAN single point with independent-particle optics (15 atoms, 5×5×5 k-mesh, 53 bands, k·p interpolation between the k-points): 30 s on 4 vCPUs (Intel Xeon).", "r²SCAN single point with independent-particle optics (15 atoms, 5×5×5 k-mesh, 1 k-point for the optics, 23 empty bands): 7 s on 4 vCPUs (Intel Xeon).", "Together these used 3.8 vCPU-minutes."]}}